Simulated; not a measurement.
{"formula": "NaAc2TaS6", "space_group": "R-3", "property": "Bader charges", "method": {"name": "r²SCAN+rVV10, with Bader's analysis of the density", "program": "our DFT code", "known_error": "In our tests on over 100 crystals, our DFT code's and VASP's mean charges of an element differed by 0.01 e in the median, and by about 0.3 e at most, in perchlorates, where our DFT code's match a calculation with all the electrons."}, "notes": ["A Bader charge is not an oxidation state: in a salt it's usually smaller, and in an alloy it also counts how the atoms share the space.", "Our own script averages the atoms' charges, and gives any maximum of the density on a bond between two like atoms of a non-metal or metalloid to those atoms.", "The values leave out spin–orbit coupling.", "The remaining notes are on the crystal's structure and ground state.", "The gap in r²SCAN+rVV10 is typically 20 to 30% too narrow, by our tests."], "values": {"mean_charges_e": {"Na": 0.84, "Ac": 2.13, "Ta": 2.3, "S": -1.23}, "mean_basin_volumes_Å3": {"Na": 7.8, "Ac": 25.5, "Ta": 11.4, "S": 27.9}}, "structure": {"cell": {"a": 7.179, "c": 15.971}, "sites": [["Na", "3a", 0, 0, 0], ["Ac", "6c", 0, 0, 0.2552], ["Ta", "3b", 0, 0, 0.5], ["S", "18f", 0.0278, 0.4243, 0.2527]], "relaxed_in": "r²SCAN+rVV10", "starting_structure": "a calculated one from the Alexandria database"}, "ground_state": {"method": "r²SCAN+rVV10", "program": "our DFT code", "energy_above_hull_meV_per_atom": 47, "magnetic_order": "none"}, "notes_on_the_results": {"notes": ["The remaining notes are on the crystal's structure and ground state.", "The crystal's relaxation began in space group R3 with 10 atoms in the primitive cell, and ended within 0.03 Å of the higher symmetry of space group R-3."]}, "run_times": {"this_property": ["Our DFT code, r²SCAN+rVV10 single point with Bader charges (10 atoms, 162 k-points): 50 s on 4 vCPUs (Intel Xeon)."]}}